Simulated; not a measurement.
{"material": "amorphous SiO₂/largely crystalline HfO₂ with an oxide layer of 75% B and 25% P", "family": "dipole layers between amorphous silica and largely crystalline hafnia", "design": {"dopant": "P", "codopant": "B", "share": 75}, "added_cations_1e14_per_cm2": {"B": 5.44, "P": 1.81}, "method": "Learned potentials made this structure. NEP89 quenched the two films, and PET-MAD relaxed them, and then, with every mass set to 25 u, melted the middle of the stack at 5000 K, held it at 3200 K for 4.5 ps, cooled it to 1400 K in 9 ps and then to 100 K, and relaxed it. r²SCAN at 500 eV (PAW, Γ point, dipole correction) then relaxed it for up to 12 steps, towards 0.12 eV/Å. Atoms tagged 0 stayed where the potentials put them, and those tagged 2 moved as one body. The undoped stacks' and crystalline oxides' values were calculated beforehand in the DFT code, with the same PAW files. A threshold shift is the vacuum step of a blank, which is the same stack with a layer of HfO₂, less this stack's. In trials with P alone, no chain of bonds joined the silica to the hafnia in 3 of 16 cells. The shift of such a cell is that of two separate faces with the oxide between them, and not of a bonded gate stack.", "check_against_measurements": "This method missed its check: for six elements, differences between mean shifts were 0.32 V off, where 0.25 was allowed and predicting no change gives 0.44. That supports a large change's direction, and not its size. The other quantities are unchecked. No measured shift was compared for B. No measured shift was compared for P.", "limits": "There is no silicon channel, gate metal or fixed charge, and the layer was put at the interface by hand. The potentials have no explicit long-range electrostatics. PET-MAD's energies favour large dipoles more than r²SCAN's do, so it probably exaggerates differences between layers. The slab's free faces can set its gap. The melt's height is fixed by an assumed volume for each oxide, which the added thickness mostly repeats.", "note": "This is one small glass. Its step scatters from glass to glass by 0.6 to 1.2 V, depending on the layer, so only the mean of many is a prediction. A state's shares are as the DFT code divides it among the atoms, and another division would give other shares.", "zero_of_the_shifts": "The blank only adds HfO₂ to HfO₂, which should shift nothing, yet its vacuum step lies 0.26 ± 0.05 V from that of the stack with no layer, for an unknown cause. So the zero of these shifts is unsure by about that much, and those from the blank were mostly more negative than the measured ones.", "threshold_shift_of_all_cells_V": {"mean": -0.31, "standard_error": 0.099, "cells": 124, "mean_from_the_stack_with_no_layer": -0.061}, "r2SCAN": {"vacuum_step_hafnia_less_silica_eV": -0.263, "slab_gap_eV": 3.949, "highest_filled_state_shares": {"O": 0.95, "Si": 0.0, "Hf": 0.05, "B": 0.0, "P": 0.0}, "lowest_empty_state_shares": {"O": 0.46, "Si": 0.06, "Hf": 0.45, "B": 0.02, "P": 0.01}, "threshold_shift_V": -1.088, "largest_force_left_eV_per_angstrom": 0.381, "dopants": {"B": {"effective_coordination_number": 2.77, "oxygen_bond_angstrom": 1.353, "share_of_its_oxygens_on_Si": 0.06, "share_of_its_oxygens_on_Hf": 0.88}, "P": {"effective_coordination_number": 3.96, "oxygen_bond_angstrom": 1.534, "share_of_its_oxygens_on_Si": 0.0, "share_of_its_oxygens_on_Hf": 1.0}}, "Si_O_Si_bridges": 47, "oxygens_on_one_Si": 2, "O_O_bonds": 0}, "structure_from_the_learned_potentials": {"cell_angstrom": [10.5, 10.5, 29.0], "elements": "O O O O Si O O Si O Si O Si O O O O O Si Si O O Si Si Si O Si O O O Si O O O Si Si O O O Si O Si O O Si O Si O O Si O O O O O Si O O O O O O Si O Si Si O O O Si O O Si O O Hf O O O O O Hf O Hf Hf O O O Hf Hf O Hf Hf O O Hf Hf O O O O O O O O O Hf O O Hf Hf O O O O O O O Hf O O O Hf Hf Hf O Hf Hf O O O Hf O O O Hf O O O Hf O Hf O Hf O O O O O O O B P O O B O O B O B B B O O P O", "tags": "1110101011001110101010100111111101010000011100000000000110011100111100011122121222121121222221111111221212212122121121211121112222122112211121221111111111111111111111", "positions_angstrom": [[2.567, 5.55, 11.485], [7.722, 8.351, 9.688], [1.682, 2.161, 12.821], [5.884, 2.443, 5.573], [0.698, 1.614, 11.656], [0.564, 1.267, 5.488], [7.631, 9.578, 15.514], [8.22, 1.629, 8.373], [8.726, 6.011, 9.498], [3.85, 5.153, 10.52], [4.979, 0.571, 7.339], [3.121, 4.092, 7.756], [6.683, 9.597, 11.809], [0.492, 9.222, 9.788], [1.107, 7.835, 11.939], [8.508, 2.124, 5.334], [9.219, 9.128, 11.756], [9.2, 8.319, 5.951], [1.482, 8.163, 9.058], [8.0, 7.351, 5.345], [5.674, 1.244, 9.706], [5.835, 0.018, 8.592], [7.803, 8.497, 11.307], [1.862, 1.843, 8.851], [3.276, 1.653, 5.705], [4.37, 7.763, 9.163], [8.471, 2.088, 9.87], [3.187, 4.942, 9.082], [10.298, 5.591, 11.605], [1.173, 6.367, 11.196], [8.097, 4.227, 11.429], [1.071, 6.683, 9.597], [7.012, 6.582, 7.622], [8.735, 5.69, 11.099], [3.934, 6.487, 6.243], [2.979, 8.442, 9.628], [9.583, 1.3, 7.57], [5.411, 6.386, 5.549], [4.66, 1.943, 6.523], [0.157, 7.94, 5.301], [6.974, 6.236, 6.02], [0.831, 0.021, 12.041], [3.178, 1.788, 9.82], [8.375, 2.62, 11.376], [1.915, 0.639, 7.759], [9.534, 1.0, 5.967], [1.792, 3.168, 7.888], [2.84, 7.321, 5.384], [8.152, 7.243, 8.582], [7.395, 0.229, 8.185], [2.162, 9.77, 5.498], [4.149, 7.168, 7.685], [7.429, 4.682, 5.702], [3.195, 5.057, 6.468], [1.643, 8.293, 5.881], [7.261, 1.782, 12.171], [4.752, 6.544, 10.244], [9.048, 9.944, 5.7], [7.467, 2.858, 7.615], [4.07, 5.937, 14.074], [4.612, 3.712, 10.878], [6.235, 0.558, 12.487], [4.41, 3.12, 7.612], [1.981, 0.748, 6.114], [4.562, 2.042, 10.612], [0.754, 1.834, 10.042], [5.378, 9.043, 9.045], [4.782, 1.182, 12.007], [7.337, 3.072, 6.007], [9.196, 7.953, 7.554], [1.437, 8.235, 7.478], [0.289, 9.144, 11.405], [8.443, 7.04, 16.273], [9.282, 9.232, 17.847], [2.22, 0.542, 23.271], [0.468, 6.941, 23.695], [9.772, 2.254, 12.099], [2.223, 9.789, 21.686], [7.433, 3.271, 20.041], [5.721, 9.796, 21.683], [9.219, 0.543, 23.269], [5.72, 7.269, 21.884], [8.772, 10.188, 19.547], [5.72, 0.546, 23.267], [0.548, 5.567, 19.285], [0.341, 8.615, 20.01], [5.72, 2.019, 21.877], [8.526, 3.213, 15.886], [7.471, 8.383, 22.167], [7.471, 4.501, 23.64], [5.72, 5.796, 23.272], [0.472, 3.128, 22.169], [3.971, 4.5, 23.643], [0.464, 3.143, 19.944], [6.569, 7.784, 16.246], [9.71, 9.246, 15.823], [1.521, 5.175, 15.402], [3.962, 8.538, 20.076], [6.997, 4.408, 15.744], [9.966, 0.507, 14.918], [0.47, 4.498, 23.64], [9.221, 7.264, 21.874], [9.618, 5.277, 15.129], [7.473, 6.943, 23.694], [7.481, 8.675, 20.063], [7.471, 3.133, 22.166], [2.22, 7.262, 21.881], [1.335, 0.997, 19.386], [3.969, 8.381, 22.171], [9.063, 4.365, 19.465], [7.471, 9.751, 23.642], [0.469, 9.748, 23.637], [8.551, 6.192, 19.024], [2.22, 2.012, 21.879], [4.0, 3.334, 20.011], [6.96, 0.638, 19.227], [3.968, 6.941, 23.699], [5.687, 9.498, 19.512], [9.221, 2.015, 21.879], [3.034, 5.64, 18.108], [6.034, 3.987, 17.892], [2.298, 4.374, 19.392], [3.97, 3.132, 22.168], [2.645, 10.075, 19.66], [5.504, 6.003, 16.61], [5.662, 2.453, 19.188], [2.22, 5.792, 23.272], [5.72, 4.547, 21.685], [3.97, 1.692, 23.695], [3.972, 9.75, 23.644], [1.123, 1.482, 14.61], [7.469, 1.693, 23.692], [9.218, 9.792, 21.684], [2.527, 9.337, 17.788], [3.32, 5.659, 16.181], [9.221, 4.541, 21.683], [0.47, 1.69, 23.698], [9.564, 1.456, 19.095], [10.173, 7.276, 18.738], [7.583, 1.48, 15.726], [9.22, 5.794, 23.266], [3.882, 3.724, 15.944], [0.471, 8.378, 22.166], [2.222, 4.54, 21.688], [0.754, 7.729, 16.985], [7.87, 6.913, 11.818], [3.072, 7.727, 15.958], [9.13, 3.635, 17.609], [4.34, 0.589, 19.625], [0.094, 3.22, 15.08], [7.151, 0.347, 15.123], [3.389, 2.55, 16.807], [9.878, 7.652, 14.57], [5.802, 8.775, 17.653], [6.163, 4.736, 16.785], [4.565, 1.863, 17.453], [6.237, 0.366, 14.089], [4.913, 6.852, 14.12], [2.639, 1.57, 15.866], [0.362, 4.609, 15.174], [0.302, 1.831, 19.428], [9.327, 6.652, 15.272], [2.321, 3.059, 17.804], [5.764, 7.775, 14.332], [2.003, 8.603, 16.578], [1.363, 9.598, 15.583]]}, "structure_after_r2SCAN": {"cell_angstrom": [10.5, 10.5, 29.0], "elements": "O O O O Si O O Si O Si O Si O O O O O Si Si O O Si Si Si O Si O O O Si O O O Si Si O O O Si O Si O O Si O Si O O Si O O O O O Si O O O O O O Si O Si Si O O O Si O O Si O O Hf O O O O O Hf O Hf Hf O O O Hf Hf O Hf Hf O O Hf Hf O O O O O O O O O Hf O O Hf Hf O O O O O O O Hf O O O Hf Hf Hf O Hf Hf O O O Hf O O O Hf O O O Hf O Hf O Hf O O O O O O O B P O O B O O B O B B B O O P O", "tags": "1110101011001110101010100111111101010000011100000000000110011100111100011122121222121121222221111111221212212122121121211121112222122112211121221111111111111111111111", "positions_angstrom": [[2.566, 5.55, 11.478], [7.7, 8.352, 9.67], [1.841, 2.255, 12.567], [5.884, 2.443, 5.573], [0.7, 1.62, 11.61], [0.564, 1.267, 5.488], [8.198, 10.071, 15.262], [8.22, 1.629, 8.373], [8.741, 6.02, 9.485], [3.858, 5.159, 10.522], [4.979, 0.571, 7.339], [3.121, 4.092, 7.756], [6.672, 9.637, 11.76], [0.496, 9.231, 9.788], [1.127, 7.844, 11.894], [8.508, 2.124, 5.334], [9.209, 9.155, 11.706], [9.2, 8.319, 5.951], [1.482, 8.173, 9.058], [8.0, 7.351, 5.345], [5.66, 1.245, 9.699], [5.835, 0.018, 8.592], [7.793, 8.525, 11.286], [1.862, 1.843, 8.851], [3.276, 1.653, 5.705], [4.366, 7.766, 9.162], [8.512, 2.114, 9.851], [3.194, 4.935, 9.085], [10.304, 5.61, 11.583], [1.181, 6.376, 11.17], [8.108, 4.251, 11.41], [1.082, 6.68, 9.57], [7.012, 6.582, 7.622], [8.743, 5.712, 11.087], [3.934, 6.487, 6.243], [2.98, 8.45, 9.625], [9.583, 1.3, 7.57], [5.411, 6.386, 5.549], [4.66, 1.943, 6.523], [0.157, 7.94, 5.301], [6.974, 6.236, 6.02], [0.8, 0.05, 12.045], [3.172, 1.801, 9.824], [8.407, 2.654, 11.352], [1.915, 0.639, 7.759], [9.534, 1.0, 5.967], [1.792, 3.168, 7.888], [2.84, 7.321, 5.384], [8.152, 7.243, 8.582], [7.395, 0.229, 8.185], [2.162, 9.77, 5.498], [4.149, 7.168, 7.685], [7.429, 4.682, 5.702], [3.195, 5.057, 6.468], [1.643, 8.293, 5.881], [7.283, 1.8, 12.09], [4.755, 6.547, 10.23], [9.048, 9.944, 5.7], [7.467, 2.858, 7.615], [4.742, 6.519, 13.751], [4.617, 3.718, 10.876], [6.262, 0.6, 12.47], [4.41, 3.12, 7.612], [1.981, 0.748, 6.114], [4.557, 2.049, 10.616], [0.724, 1.807, 9.997], [5.371, 9.044, 9.029], [4.792, 1.198, 12.012], [7.337, 3.072, 6.007], [9.196, 7.953, 7.554], [1.437, 8.235, 7.478], [0.29, 9.158, 11.411], [9.324, 7.667, 16.143], [9.802, 9.852, 17.593], [2.814, 1.138, 22.894], [1.062, 7.536, 23.318], [9.81, 2.318, 12.097], [2.818, 10.385, 21.31], [8.046, 3.834, 19.684], [6.315, 10.392, 21.306], [9.813, 1.139, 22.892], [6.314, 7.865, 21.507], [9.33, 10.831, 19.27], [6.314, 1.142, 22.89], [1.14, 6.169, 18.796], [0.946, 9.161, 19.621], [6.314, 2.615, 21.5], [9.16, 3.417, 15.569], [8.065, 8.979, 21.79], [8.065, 5.096, 23.263], [6.314, 6.391, 22.895], [1.066, 3.724, 21.792], [4.566, 5.096, 23.266], [1.092, 3.752, 19.562], [7.339, 8.187, 16.066], [10.235, 9.946, 15.655], [2.178, 5.729, 15.232], [4.541, 9.113, 19.683], [7.75, 4.804, 15.38], [10.393, 1.448, 15.236], [1.064, 5.094, 23.263], [9.815, 7.86, 21.497], [10.373, 6.05, 14.714], [8.067, 7.539, 23.317], [8.066, 9.265, 19.701], [8.065, 3.728, 21.789], [2.814, 7.857, 21.504], [1.995, 1.632, 18.936], [4.563, 8.977, 21.794], [9.656, 4.904, 19.073], [8.065, 10.346, 23.265], [1.063, 10.344, 23.26], [9.101, 6.728, 18.696], [2.814, 2.607, 21.502], [4.59, 3.94, 19.632], [7.537, 1.224, 18.873], [4.562, 7.537, 23.322], [6.269, 10.06, 19.145], [9.816, 2.61, 21.502], [3.715, 6.322, 17.794], [6.734, 4.458, 17.518], [2.92, 5.02, 19.024], [4.564, 3.728, 21.792], [3.232, 10.659, 19.273], [6.241, 6.457, 16.251], [6.264, 3.023, 18.861], [2.814, 6.388, 22.895], [6.314, 5.143, 21.308], [4.564, 2.287, 23.318], [4.566, 10.346, 23.267], [1.656, 2.02, 14.516], [8.063, 2.289, 23.315], [9.812, 10.388, 21.307], [3.196, 10.076, 17.311], [3.959, 6.306, 15.872], [9.815, 5.137, 21.306], [1.064, 2.286, 23.321], [10.201, 2.039, 18.771], [10.692, 7.851, 18.342], [7.802, 1.935, 15.369], [9.814, 6.39, 22.889], [4.614, 4.393, 15.65], [1.065, 8.974, 21.789], [2.817, 5.136, 21.31], [1.327, 8.54, 16.619], [7.872, 6.935, 11.791], [3.587, 8.387, 15.502], [9.715, 4.098, 17.234], [4.924, 1.155, 19.282], [0.685, 3.87, 14.779], [7.452, 0.722, 14.924], [4.055, 3.218, 16.463], [10.4, 8.458, 14.26], [6.416, 9.252, 17.31], [6.888, 5.167, 16.386], [5.152, 2.449, 17.139], [6.37, 0.486, 14.076], [5.744, 7.264, 13.835], [3.332, 2.301, 15.443], [0.981, 5.246, 14.91], [0.947, 2.443, 19.042], [10.077, 7.367, 14.968], [2.954, 3.737, 17.416], [6.688, 8.079, 14.1], [2.597, 9.33, 16.148], [1.922, 10.363, 15.163]]}, "run_times": ["melt and quench of 2 cells with the learned potential PET-MAD, 64 runs (166 atoms): 1,981 to 5,864 s each on 4 vCPUs (AMD EPYC, Intel Xeon).", "r²SCAN relaxation, 127 runs (166 atoms): 99 to 917 s each on 16 vCPUs (AMD EPYC, Intel Xeon).", "HSE06 single point, 4 runs (166 atoms): 399 to 1,049 s each on 16 vCPUs (AMD EPYC, Intel Xeon)."]}